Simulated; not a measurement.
{"formula": "Y2PdSe", "space_group": "Cmcm", "property": "electric field gradients and quadrupole couplings", "method": {"name": "r²SCAN", "program": "dft", "known_error": "In our tests on 74 crystals, 83 quadrupole couplings of various elements lay typically 10% from the measured ones, and within 25% four times in five, though small ones can be far off."}, "notes": ["The gradients are for atoms at rest. Vzz is the tensor's principal value of largest size. A site's number counts its element's sites in the structure's order."], "caution": "Some of these results are doubtful; see the notes after them.", "structure": {"cell": {"a": 3.878, "b": 22.729, "c": 4.244}, "sites": [["Y", "4c", 0, 0.0636, 0.25], ["Y", "4c", 0, 0.3204, 0.25], ["Pd", "4c", 0, 0.4558, 0.25], ["Se", "4c", 0, 0.1926, 0.25]], "relaxed_in": "r²SCAN", "starting_structure": "a calculated one from the Alexandria database"}, "values": {"sites": {"Y1": {"Vzz_1e21_V_per_m2": 2.98, "asymmetry": 0.09}, "Y2": {"Vzz_1e21_V_per_m2": -3.39, "asymmetry": 0.29}, "Pd": {"Vzz_1e21_V_per_m2": null}, "Se": {"Vzz_1e21_V_per_m2": 2.5, "asymmetry": 0.1, "Vzz_axis": "along c"}}}, "ground_state": {"method": "r²SCAN", "program": "dft", "energy_above_hull_meV_per_atom": 15, "magnetic_order": "none"}, "notes_on_the_results": {"notes": ["In 10²¹ V/m², Vzz comes out as −10.8 (asymmetry 0.64) at Pd. That isn't given as a value, since it's what is left of large parts that cancel, on which our codes have disagreed.", "By Löwdin's projections, Se's p orbital along the axis of Vzz holds 1.56 electrons, and the two across it 1.58 each on average. These counts move charge from anions to cations, so they compare only between sites with like neighbours, and to about 0.03 electron. In our tests an imbalance of under 0.2 electron followed the gradient poorly.", "At Y1 and Y2, a coarser mesh of k-points may change the gradient by up to a quarter, or by 0.04 × 10²¹ V/m² where it is small."]}, "run_times": {"this_property": ["r²SCAN single point with electric field gradients, 2 runs (8 atoms): 18 s (1,404 k-points) and 24 s (2,340 k-points) on 16 vCPUs (AMD EPYC).", "r²SCAN single point (8 atoms, 560 k-points): 45 s on 4 vCPUs (AMD EPYC).", "Together these used 14 vCPU-minutes."]}}